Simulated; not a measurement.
{"formula": "AgZn2AlTe4", "space_group": "I-42m", "property": "point defect", "of": {"defect": "Te vacancy"}, "method": {"name": "r²SCAN+rVV10 supercell at one k-point, searched from several starting structures in PBEsol, corrected for its size, and set against HSE06's band edges", "program": "VASP 6.6.1, with our DFT code for the band edges and the permittivity, and pydefect 0.10.1 for the correction", "known_error": "Seven anion vacancies' levels were 0.6 eV from measured ones on average; formation energies were 0.5 eV off for Schottky and Frenkel pairs, nearly all in halides, and a like calculation of neutral oxygen vacancies was 0.8 eV off."}, "notes": ["Charges from +2 to −4 were calculated, in a supercell of 48 atoms whose images lie 11.5 Å apart. There, at one mean-value k-point, away from Γ, VASP relaxed 20 defect structures with PBEsol, and then, with r²SCAN+rVV10, the best at each charge that the defect held. A relaxation stops, often at its first step in the second functional, once it is predicted to gain under 4 meV more in the first or 8 meV in the second, and that gain is counted. One that runs out of steps may have up to 50 meV left. The size correction (after Kumagai and Oba) uses a static permittivity of 10.0 to 10.1 by axis.", "The remaining notes are on the crystal's structure and ground state.", "r²SCAN+rVV10 puts Cu's and Ag's filled d levels too high, so such a compound's gap is typically 0.6 to 1.1 eV too narrow, and can close.", "With spin–orbit coupling a gap in r²SCAN+rVV10 is usually too narrow, so it needn't be nearer the real one than the gap without."], "caution": "Some of these results are doubtful; see the notes after them.", "values": {"host_band_gap_eV": 2.08, "stable_charges": [2, 0, -1, -2], "transition_levels": [{"charges": "+2/0", "above_valence_band_eV": 0.41, "below_conduction_band_eV": 1.67}, {"charges": "0/-1", "above_valence_band_eV": 1.46, "below_conduction_band_eV": 0.62}, {"charges": "-1/-2", "above_valence_band_eV": 1.59, "below_conduction_band_eV": 0.49}], "formation_energy_with_fermi_level_at_valence_band_top_eV": {"+2": 1.6, "+1": 2.74, "0": 2.42, "-1": 3.88, "-2": 5.47, "-3": 8.08}, "formation_energy_with_fermi_level_in_mid_gap_eV": 2.42, "growth_for_these_energies": {"favours_the_defect": "most", "chemical_potentials_from_elements_at_0_K_eV": {"Te": -0.39}, "in_equilibrium_with": ["the phases into which the crystal would decompose, in its place", "elemental Ag", "solid ZnTe from the Materials Project", "solid ZnAl₂Te₄ from the Materials Project"]}, "opposite_growth": {"chemical_potentials_from_elements_at_0_K_eV": {"Te": 0.0}, "in_equilibrium_with": ["the phases into which the crystal would decompose, in its place", "elemental Te"], "adds_to_formation_energy_eV": 0.39}, "unpaired_electrons": {"+2": 0, "0": 0, "-1": 1, "-2": 0}, "capture_of_a_carrier": {"charge_before": -1, "captures": "hole", "zero_phonon_line_eV": 1.46, "relaxation_energy_eV": 0.3, "mean_phonon_energy_meV": 16, "huang_rhys_factor": null, "classical_barrier_to_nonradiative_capture_eV": 1.14, "emission_peak_if_radiative_eV": 1.16, "emission_width_at_300_K_eV": 0.3}}, "structure": {"cell": {"a": 6.202, "c": 12.129}, "sites": [["Ag", "2a", 0, 0, 0], ["Zn", "4d", 0, 0.5, 0.25], ["Al", "2b", 0, 0, 0.5], ["Te", "8i", 0.2406, 0.2406, 0.3719]], "relaxed_in": "r²SCAN+rVV10", "starting_structure": "a calculated one, made by putting other elements into a structure from the Materials Project or the Crystallography Open Database and relaxing it with the learned potential PET-OMat"}, "ground_state": {"method": "r²SCAN+rVV10", "program": "our DFT code", "energy_above_hull_meV_per_atom": 5, "magnetic_order": "none"}, "notes_on_the_results": {"notes": ["Aligned by the mean electrostatic potential, HSE06's valence-band top lies 0.29 eV below r²SCAN+rVV10's, and its conduction-band bottom 0.18 eV above r²SCAN+rVV10's, whose gap is 1.61 eV with the supercell's settings. These values leave out spin–orbit coupling, which narrows the ground state's gap by 0.22 eV. Unless it is said below, a deep level stays put while those edges move, so its depth changes by that edge's shift.", "The level (+2/0) takes more than one electron at once (negative U), and there the charge +1 lies 0.73 eV higher.", "At a charge of +2, its nearest Al (at first 2.62 Å away) moves about 0.65 Å outwards, its 2 nearest Zn (at first 2.65 Å away) move about 0.7 Å outwards, and its nearest Ag (at first 2.76 Å away) moves about 0.5 Å outwards. At a charge of 0, one Ag atom nearby moves 1.8 Å towards the site, and then has 1 Al at 2.56 Å, 1 Zn at 2.65 Å and 1 Te at 2.99 Å. At a charge of −1, with one unpaired electron and 46% of the atoms' spin on one Al, one Ag and one Zn, one Ag atom nearby moves 2.1 Å, into the empty site, and then has 1 Al at 2.57 Å and 2 Zn at 2.64 Å. At a charge of −2, one Ag atom nearby moves 1.9 Å towards the site, and then has 1 Al at 2.48 Å and 2 Zn at 2.70 Å.", "These energies put the crystal 5 meV per atom above its competing phases of other formulas, which is within the functional's error, so it is taken as level with them, which narrows the chemical potentials' range or fixes them.", "At a charge of −1 the defect can capture a hole from the valence-band top, which frees 1.46 eV. The atoms then move, by 12.3 amu^½ Å in mass-weighted distance, and give 0.30 eV to phonons, so the emission peaks at 1.16 eV. Of that relaxation, 0.05 eV is the correction for the cell's size, mostly for the ions' polarisation beyond it. The motion and its forces are only those within the cell. By the forces that set off that motion, the phonons' mean energy is 16 meV, and so the Huang–Rhys factor is 18. That makes the band 0.16 eV wide at half its height in the cold, and 0.30 eV at 300 K. The two states' parabolas cross 1.1 eV up, which is the classical barrier to capture without light. Any error in HSE06's gap passes into these energies. Stiff modes rule the phonons' mean energy, and far softer ones the atoms' motion, so that Huang–Rhys factor can't be trusted. In our tests in GaN, this method's emission peaks were 0.15 to 0.9 eV too low.", "With the Fermi level at the valence-band top, the formation energy is 10.92 eV at a charge of −4. By these runs that charge is never stable, and in a larger cell the defect may not keep it.", "The size correction reaches 2.0 eV, so the energy at a charge of −3 is less sure. The charge −1 is stable by only 0.06 eV, which is within this method's error, so it may not be stable at all. At a charge of −1 it has in effect become Ag on Te's site beside a vacancy of Ag. No barrier to that change was calculated, so a plain vacancy may persist, with other levels. Only the nearest neighbours are listed, so longer bonds may be left out."]}, "run_times": {"this_property": ["Our DFT code, r²SCAN single point, 2 runs (8 atoms): 8 s (36 k-points) and 14 s (200 k-points) on 4 vCPUs (Intel Xeon 6975P-C).", "Our DFT code, r²SCAN single point with band energies, 3 runs (8 atoms): from 8 s (36 k-points, bands at 13 k-points) to 22 s (36 k-points, bands at 49 k-points) on 4 vCPUs, summing to 38 s.", "Our DFT code, HSE06 single point with band energies (8 atoms, 75 k-points, bands at 2 k-points): 61 s on 16 vCPUs (Intel Xeon).", "Our DFT code, r²SCAN DFPT Γ-point phonons, permittivity and Born charges with their ground state (8 atoms, 75 k-points, 7×7×7 k-mesh for the density and further k-points of its own for the field's response): 3.4 min on 4 vCPUs (Intel Xeon 6975P-C).", "pydefect, finite-size charge corrections, 24 runs: 2 to 3 s each on 4 vCPUs, summing to 53 s.", "Its runs, timed or not, include those on the perfect crystal, and any on an element, but not those behind its hull of competing phases."]}}